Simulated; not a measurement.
{"formula": "CePt2Si2", "space_group": "P4/nmm", "property": "relaxed structure and formation energy", "method": {"name": "r²SCAN", "program": "dft", "known_error": "On alloys and other crystals with few anions or none in our tests, it missed measured formation enthalpies by 0.05 eV per atom and volumes by 1.5% on average."}, "notes": ["A learned potential took the relaxation's first steps, and DFT finished it. No distortion of lower symmetry was looked for, except any that an order of spins or orbitals brings, so the crystal may be unstable against one.", "The values with spin–orbit coupling rest on a further run, with no atom moved and the spins started along c. All the others leave it out.", "The hull is built from a list of measured and predicted phases of these elements, in the same method. Most of those were relaxed by a learned potential and then loosely by DFT, which in a few left the potential's cell as it was.", "In our tests the cohesive energies of 22 transition metals missed by 0.4 eV per atom on average, and a compound carries its elements' errors in proportion.", "The states at the Fermi level are averaged over about 0.1 eV.", "A label such as Pt1 counts that element's sites, in the structure's order.", "The formation energy is relative to fcc Ce, fcc Pt and diamond Si.", "r²SCAN leaves the 4f electron of trivalent Ce at the Fermi level, which can make an insulator a metal. A partly filled 4f shell has several states in r²SCAN, and a calculation can end in one that is up to 0.1 eV per atom above the lowest.", "r²SCAN can give a metal moments that are too large, or that the real one lacks, and can choose the wrong order.", "The moment on Ce is the spin alone, without the orbital moment, which opposes the spin and is usually larger."], "values": {"formation_energy_eV_per_atom": -1.177, "energy_above_hull_meV_per_atom": 0, "cohesive_energy_eV_per_atom": 6.11, "band_gap_eV": 0.0, "states_at_fermi_level_per_eV_per_atom": 0.59, "unenhanced_sommerfeld_coefficient_mJ_per_K2_per_mol_of_atoms": 1.39, "density_g_per_cm3": 10.92, "volume_Å3_per_atom": 17.83, "magnetic_order": "antiferromagnetic", "kind_of_order_is_decided_in_this_method": true, "net_moment_μB_per_formula_unit": 0.0, "formation_energy_with_spin_orbit_eV_per_atom": -1.168, "band_gap_with_spin_orbit_eV": 0.0, "states_at_fermi_level_with_spin_orbit_per_eV_per_atom": 0.62, "dimensions_of_bonding": 3, "is_polar": false, "nearest_neighbours_Å": {"Pt–Si": 2.43, "Ce–Si": 3.2}, "neighbours": {"Ce": "8 Si (4 at 3.20 and 4 at 3.26 Å) and 8 Pt (4 at 3.25 and 4 at 3.29 Å) [1 more Si at 3.78 Å]", "Pt1": "4 Si at 2.49 Å, 4 Pt at 3.02 Å and 4 Ce at 3.29 Å", "Pt2": "5 Si (1 at 2.43 and 4 at 2.44 Å) and 4 Ce at 3.25 Å", "Si1": "4 Pt at 2.44 Å, 4 Si at 3.02 Å and 4 Ce at 3.20 Å", "Si2": "5 Pt (1 at 2.43 and 4 at 2.49 Å) and 4 Ce at 3.26 Å [1 more Ce at 3.78 Å]"}, "lowest_mixture_of_other_formulas": [{"formula": "Ce2Pt3Si5", "space_group": "Ibam", "share_of_atoms": 0.545, "formation_energy_eV_per_atom": -1.044, "structure_is_by_analogy": true}, {"formula": "Ce2Pt7Si4", "space_group": "Pnma", "share_of_atoms": 0.236, "formation_energy_eV_per_atom": -1.073, "structure_is_from": "the Materials Project"}, {"formula": "CePt2Si", "space_group": "Cmcm", "share_of_atoms": 0.218, "formation_energy_eV_per_atom": -1.198, "structure_is_from": "Alexandria"}], "energy_above_that_mixture_meV_per_atom": -92}, "measured": ["Measurements find no magnetic order, down to 0.06 K, by muon spin relaxation, on single crystals (Dalmas de Réotier et al., Physical Review B, 1997).", "Measured: Sommerfeld coefficient 24 mJ/(K²·mol of atoms) (CaBe2Ge2 type, value reached near 2 K).", "Measured: Sommerfeld coefficient 26 mJ/(K²·mol of atoms).", "Measured: band gap 0 eV (CaBe2Ge2 type, a metal, no gap)."], "structure": {"origin_choice": 2, "cell": {"a": 4.271, "c": 9.774}, "sites": [["Ce", "2c", 0.25, 0.25, 0.2561], ["Pt", "2a", 0.75, 0.25, 0], ["Pt", "2c", 0.25, 0.25, 0.6208], ["Si", "2b", 0.75, 0.25, 0.5], ["Si", "2c", 0.25, 0.25, 0.8695]], "relaxed_in": "r²SCAN", "before_relaxation": {"source": "a calculated one from the Materials Project", "space_group": "P4/nmm", "origin_choice": 2, "cell": {"a": 4.276, "c": 9.767}, "sites": [["Ce", "2c", 0.25, 0.25, 0.2556], ["Pt", "2a", 0.75, 0.25, 0], ["Pt", "2c", 0.25, 0.25, 0.621], ["Si", "2b", 0.75, 0.25, 0.5], ["Si", "2c", 0.25, 0.25, 0.87]]}}, "notes_on_the_results": {"notes": ["Learned potentials relaxed some other structures of this formula and put them higher, and DFT didn't calculate them. The nearest is in space group I4/mmm, and is estimated to lie about 100 meV per atom higher.", "The relaxed crystal is itself among the listed phases, one from the Materials Project, and the Materials Project or the COD lists a sample in its space group."]}, "run_times": {"relaxation_and_ground_state": ["r²SCAN single point, 5 runs (10 atoms): from 29 s (256 k-points, light settings) to 1.9 min (486 k-points, spin-polarised) on 4 vCPUs (AMD EPYC), summing to 5.7 min.", "r²SCAN single point, 6 runs (spin-polarised): from 32 s (20 atoms, 128 k-points, light settings) to 2.3 min (20 atoms, 256 k-points) on 16 vCPUs (AMD EPYC), summing to 6.0 min.", "r²SCAN relaxation (10 atoms, 256 k-points, spin-polarised, 7 steps): 68 s on 16 vCPUs (AMD EPYC).", "r²SCAN single point with band energies (20 atoms, 256 k-points, bands at 123 k-points, spin-polarised): 2.6 min on 16 vCPUs (AMD EPYC).", "r²SCAN single point with density of states (20 atoms, 75 k-points, 600-point k-mesh for the density of states, spin-polarised): 69 s on 16 vCPUs (AMD EPYC).", "r²SCAN+SOC single point with density of states (20 atoms, 75 k-points, 600-point k-mesh for the density of states): 14 min on 16 vCPUs (AMD EPYC).", "Together these used 6.9 vCPU-hours."]}}